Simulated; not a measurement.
{"formula": "Zn2AlCr3Se8", "space_group": "R-3m", "property": "magnetic ground state among collinear orders", "method": {"name": "r²SCAN", "program": "dft", "known_error": "On insulators without a U in our tests, it told rightly whether a magnet has a net moment or is an antiferromagnet in 124 of 135, missed measured ordered moments by 0.4 μB on average, and gave an order to 9 of 22 that really have none. Its competing phases and elements may have used one too. Put on one zero, their energies agreed within 0.13 meV per atom in nine of ten, but about one magnetic run in fifty ended in another state."}, "notes": ["The moments are spins alone, and a site's is that within a sphere whose radius is about 0.4 of its atom's shortest bond.", "A label such as Se1 counts that element's sites, in the structure's order."], "caution": "Some of these results are doubtful; see the notes after them.", "values": {"magnetic_order": "antiferromagnetic", "kind_of_order_is_decided_in_this_method": true, "net_moment_μB_per_formula_unit": 0.0, "site_moments_μB": {"Cr": [2.91, -2.91], "Se1": [0.08, -0.08], "Se2": [0.06, -0.06]}, "list_of_orders": [{"order": "the ground state's order (spins opposed in none of the Cr–Cr pairs at 3.73 Å and half at 6.46 Å)", "energy_meV_per_magnetic_atom": -6.7}, {"order": "parallel spins", "energy_meV_per_magnetic_atom": 0}, {"order": "spins opposed in 1/3 of the Cr–Cr pairs at 3.73 Å and half at 6.46 Å", "energy_meV_per_magnetic_atom": 9.3}, {"order": "spins opposed in 2/3 of the Cr–Cr pairs at 3.73 Å and 1/3 at 6.46 Å", "energy_meV_per_magnetic_atom": 23}]}, "structure": {"cell": {"a": 7.462, "c": 18.253}, "sites": [["Zn", "6c", 0, 0, 0.3758], ["Al", "3a", 0, 0, 0], ["Cr", "9d", 0.5, 0, 0.5], ["Se", "6c", 0, 0, 0.2409], ["Se", "18h", 0.1542, 0.8458, 0.0866]], "relaxed_in": "r²SCAN", "starting_structure": "a calculated one, made by putting other elements into a structure from the Materials Project or the Crystallography Open Database and relaxing it with the learned potential PET-OMat"}, "ground_state": {"method": "r²SCAN", "program": "dft", "energy_above_hull_meV_per_atom": 6}, "notes_on_the_results": {"notes": ["By their coarse meshes of k-points, the list's energies can be several meV off.", "Spins are parallel out to 3.73 Å, and opposed in half of the Cr–Cr pairs at 6.46 Å and in half at 7.46 Å. The spins form alternating (001) layers, 6.1 Å apart.", "This is the lowest state found from eight collinear starts. The list's distances and energies, per Cr, are from rougher runs with fewer k-points, on the structure relaxed from parallel spins. With the full k-points, and relaxed only where that promised a gain, this state lies 6.6 meV per Cr below parallel spins. Relaxing this order promised next to no gain, so its structure is the one to which the parallel start relaxed. The list leaves out further states, from +24 up.", "Without a U, the gap in r²SCAN of a compound with moments on an open d shell can be several times too narrow."]}}